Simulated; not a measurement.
{"formula": "Na2HgPdF8", "space_group": "P2/m", "property": "relaxed structure and formation energy", "method": {"name": "r²SCAN", "program": "dft", "known_error": "On oxides and halides in our tests, it missed measured formation enthalpies by 0.07 eV per atom and volumes by 1% on average. Its competing phases and elements may have used any of our builds. Put on one zero, their energies agreed within 0.13 meV per atom in nine of ten, but about one magnetic run in fifty ended in another state."}, "notes": ["A learned potential took the relaxation's first steps, and DFT finished it. No distortion of lower symmetry was looked for, except any that an order of spins or orbitals brings, so the crystal may be unstable against one.", "The values with spin–orbit coupling rest on a further run, with no atom moved. All the others leave it out.", "The hull is built from a list of measured and predicted phases of these elements, in the same method. Most of those were relaxed by a learned potential and then loosely by DFT, which in a few left the potential's cell as it was.", "In our tests the cohesive energies of 22 transition metals missed by 0.4 eV per atom on average, and a compound carries its elements' errors in proportion.", "A label such as F1 counts that element's sites, in the structure's order.", "The formation energy is relative to bcc Na, solid Hg, fcc Pd (ferromagnetic in r²SCAN, unlike the real metal; the moments lower that metal by about 10 meV per Pd atom) and F₂ molecules.", "Our list of phases has no other structure of this formula, so none was compared.", "In our tests on compounds of Rh, Ir, Pd, Pt or Au with oxygen or a halogen, the gap in r²SCAN was typically 30 to 50% narrower than HSE06's, which may itself be too wide."], "values": {"formation_energy_eV_per_atom": -2.074, "energy_above_hull_meV_per_atom": 22, "cohesive_energy_eV_per_atom": 3.22, "band_gap_eV": 2.21, "gap_is_direct": false, "least_direct_gap_eV": 2.33, "density_g_per_cm3": 4.82, "volume_Å3_per_atom": 14.5, "magnetic_order": "none", "formation_energy_with_spin_orbit_eV_per_atom": -2.073, "band_gap_with_spin_orbit_eV": 2.17, "least_direct_gap_with_spin_orbit_eV": 2.29, "dimensions_of_bonding": 3, "is_polar": false, "nearest_neighbours_Å": {"Pd–F": 1.91, "Hg–F": 2.03, "Na–F": 2.29}, "neighbours": {"Na": "6 F (4 at 2.29 and 2 at 2.30 Å) [NaF₆ octahedron, angles 72 to 104°]", "Hg": "6 F (2 at 2.03 and 4 at 2.57 Å, the nearest two 180° apart)", "Pd": "6 F (2 at 1.91 and 4 at 1.92 Å) [PdF₆ octahedron, angles 86 to 94°]", "F1": "1 Hg at 2.03 Å and 2 Na at 2.30 Å", "F2": "1 Pd at 1.91 Å and 2 Na at 2.29 Å", "F3": "1 Pd at 1.92 Å, 1 Na at 2.29 Å and 1 Hg at 2.57 Å"}, "shortest_distances_of_other_pairs_Å": {"Na–Na": 3.49, "Hg–Pd": 3.6, "Na–Pd": 3.81, "Na–Hg": 3.86}, "lowest_mixture_of_other_formulas": [{"formula": "Na2PdF6", "space_group": "P321", "share_of_atoms": 0.75, "formation_energy_eV_per_atom": -2.256, "structure_is_from": "the Materials Project"}, {"formula": "HgF2", "space_group": "Fm-3m", "share_of_atoms": 0.25, "formation_energy_eV_per_atom": -1.614, "structure_is_from": "the Materials Project"}], "energy_above_that_mixture_meV_per_atom": 22}, "structure": {"cell": {"a": 4.926, "b": 7.209, "c": 4.905, "beta": 93.05}, "sites": [["Na", "2i", 0, 0.258, 0], ["Hg", "1g", 0.5, 0, 0.5], ["Pd", "1h", 0.5, 0.5, 0.5], ["F", "2m", 0.1913, 0, 0.2085], ["F", "2n", 0.1978, 0.5, 0.2388], ["F", "4o", 0.3339, 0.3061, 0.7011]], "relaxed_in": "r²SCAN", "before_relaxation": {"source": "a calculated one from the Alexandria database", "space_group": "P2/m", "cell": {"a": 4.993, "b": 7.318, "c": 5.088, "beta": 93.44}, "sites": [["Na", "2i", 0, 0.258, 0], ["Hg", "1g", 0.5, 0, 0.5], ["Pd", "1h", 0.5, 0.5, 0.5], ["F", "2m", 0.1949, 0, 0.2047], ["F", "2n", 0.2108, 0.5, 0.2254], ["F", "4o", 0.3226, 0.3048, 0.6865]]}}, "notes_on_the_results": {"notes": ["Through its 6 F, Na shares edges with 2 Na, and corners with 4 Hg and 4 Pd. Through its 6 F, Hg shares edges with 2 Pd, and corners with 8 Na. Through its 6 F, Pd shares edges with 2 Hg, and corners with 8 Na.", "No moments survive from a start with parallel spins.", "The band gap is indirect, from the zone-boundary point k = (0, 0, 0.5) to the zone-boundary point k = (0, 0.5, 0.5). The least direct gap lies at the zone-boundary point k = (0, 0, 0.5). Here k is in the reciprocal axes of the conventional cell."]}, "run_times": {"relaxation_and_ground_state": ["The learned potential PET-MAD, first guess at the structure, which DFT may not use (12 atoms): 12 s on 4 vCPUs (Intel Xeon).", "r²SCAN single point, 2 runs (12 atoms): 5 s (36 k-points) and 17 s (60 k-points, spin-polarised) on 4 vCPUs (Intel Xeon).", "r²SCAN relaxation (12 atoms, 60 k-points, 9 steps): 30 s on 4 vCPUs (Intel Xeon).", "r²SCAN relaxation (12 atoms, 216 k-points, 2 steps): 13 s on 16 vCPUs (Intel Xeon).", "r²SCAN single point with band energies (12 atoms, 60 k-points, bands at 97 k-points): 5 s on 16 vCPUs (Intel Xeon).", "r²SCAN single point with band energies (12 atoms, 60 k-points, bands at 50 k-points): 14 s on 4 vCPUs (Intel Xeon).", "r²SCAN+SOC single point with band energies (12 atoms, 36 k-points, bands at 13 k-points): 6 s on 16 vCPUs (Intel Xeon).", "Together these used 12 vCPU-minutes."]}}